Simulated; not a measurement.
{"formula": "MgWO4", "space_group": "P2/c", "property": "refractive index and optical absorption", "method": {"name": "r²SCAN by independent particles, moved to HSE06's gap, without excitons, local fields, phonons or spin–orbit coupling", "program": "dft", "known_error": "In our tests on 54 crystals with direct gaps over 1.2 eV, it missed the refractive index measured below the gap by 3% on average, while Abbe numbers were about a quarter too high, and absorption near the edge was often only half the measured."}, "notes": ["If p, d or f levels of W form a band edge, spin–orbit coupling mixes them, which can brighten a weak or forbidden transition, though not one that parity forbids, and can shrink the spread between polarisations.", "The onsets share the error of HSE06's gap. In our tests on 35 oxides of early transition metals to which it gave over 4 eV, HSE06's gap was always wider than the measured one, mostly an edge of absorption, by 1.0 eV on average.", "Coordinates of k are in the reciprocal axes of the conventional cell.", "The remaining notes are on the crystal's structure and ground state.", "A crystal with this formula and space group has been made, but this one began from another, predicted structure, and needn't have the same arrangement of atoms.", "In a wide-gap oxide of Ti, V, Nb, Ta, Mo or W, the gap in r²SCAN is typically 0 to 15% below the measured edge of absorption, by our tests."], "values": {"refractive_index_at_long_wavelengths": 2.03, "electronic_permittivity": 4.13, "refractive_index_at_589_nm": 2.09, "refractive_index_at_589_nm_by_polarisation": {"at 6° from c": 2.05, "along b": 2.08, "nearly perpendicular to the bc plane": 2.13}, "birefringence_at_long_wavelengths": 0.076, "birefringence_at_589_nm": 0.081, "abbe_number": 26, "onset_of_direct_absorption_at_1_per_μm_eV": 4.72, "onset_above_band_gap_eV": 0.31, "onset_of_direct_absorption_at_10_per_μm_eV": 4.77, "direct_absorption_at_589_nm_per_μm": 0, "efficiency_of_an_ideal_solar_cell_0.5_μm_thick_by_direct_absorption_percent": 0.0}, "measured": ["Measured: refractive index 1.988 (at 633 nm, least principal value, prism coupler).", "Measured: refractive index 2.016 (at 1064 nm, middle principal value, prisms).", "Measured: refractive index 2.2027 (at 633 nm, greatest principal value, prism coupler).", "Measured: refractive index 2.0478 (at 633 nm, middle principal value, prism coupler)."], "structure": {"cell": {"a": 5.428, "b": 5.452, "c": 5.526, "beta": 116.69}, "sites": [["Mg", "2e", 0, 0.1315, 0.25], ["W", "2f", 0.5, 0.6497, 0.25], ["O", "4g", 0.222, 0.1359, 0.6739], ["O", "4g", 0.3104, 0.3854, 0.349]], "relaxed_in": "r²SCAN", "starting_structure": "a calculated one from the Alexandria database"}, "ground_state": {"method": "r²SCAN", "program": "dft", "energy_above_hull_meV_per_atom": 51, "magnetic_order": "none"}, "notes_on_the_results": {"notes": ["Every transition is moved up by 1.04 eV, which makes the least direct gap 4.72 eV, as in HSE06. The band gap in HSE06 is 4.41 eV, and without phonons nothing is absorbed between the two.", "The transition across r²SCAN's least direct gap, at a point near k = (0, 0.32, 0), is weak: its Kane energy 2|p|²/m is 0.35 eV, as a mean over polarisations. The first transition at that point whose mean Kane energy is 1 eV or more lies 1.49 eV higher. But absorption is strong just above that gap, so the transition across the least direct gap doesn't describe the edge.", "Some polarisation reaches 1 per μm at 4.72 eV, and at 4.86 eV all of them do, a spread of 0.14 eV. The first polarisation lies at 49° from c and the last along b, 90° apart.", "Up to 12 eV, the mean ε₂, smoothed, has peaks of 7.0 at 6.2 eV and 4.2 at 10.5 eV.", "The remaining notes are on the crystal's structure and ground state.", "The crystal lies 51 meV per atom above another structure of this formula, a measured one (COD 9013903) in space group P2/c too but 10% smaller in volume."]}, "run_times": {"this_property": ["HSE06 single point with band energies (12 atoms, 32 k-points, bands at 6 k-points): 11 s on 16 vCPUs (AMD EPYC).", "r²SCAN single point with independent-particle optics, 2 runs (12 atoms, 5×5×5 k-mesh): 11 s (1 k-point for the optics, 31 empty bands) and 2.3 min (44 empty bands) on 4 vCPUs (AMD EPYC).", "Together these used 13 vCPU-minutes."]}}